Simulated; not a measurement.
{"formula": "CaYbAt4", "space_group": "P2/m", "property": "relaxed structure and formation energy", "method": {"name": "r²SCAN+rVV10", "program": "our DFT code", "known_error": "On layered crystals in our tests, it missed measured formation enthalpies by 0.08 eV per atom and volumes by 1.9% on average."}, "notes": ["The values with spin–orbit coupling rest on a further run, with no atom moved. All the others leave it out. In our tests on six compounds, our DFT code and VASP differed by 0.01 eV per atom on average in the coupling's effect on the formation energy.", "The hull is built from a list of measured and predicted phases of these elements, in the same method. Most of those were relaxed by a learned potential and then loosely by DFT, which in a few left the potential's cell as it was.", "A label such as At1 counts that element's sites, in the structure's order.", "Our list of phases has no other structure of this formula, so none was compared.", "Nearly all the compounds of At from which the hull is built are copies of like elements' compounds, so a missing competing phase is likelier than usual.", "r²SCAN binds trivalent Yb too weakly, by about 0.6 eV for each Yb atom beyond its usual error, and divalent YbCl₂ by 0.4, in our tests against measurement. It also puts Yb's filled 4f levels too high, which narrows the gap of a compound of divalent Yb or closes it. Spin–orbit coupling, left out unless a result names it, is strong in At. In our r²SCAN tests it raised four astatides' formation energies by 0.2 eV per At atom, lowered KAtF₄'s by as much, and narrowed the astatides' gaps by up to 0.9 eV.", "Astatine has no stable isotope, so this crystal is radioactive.", "Its two gaps alone don't show whether spin–orbit coupling has inverted the bands.", "With spin–orbit coupling a gap in r²SCAN+rVV10 is usually too narrow, unless the bands are inverted, so it needn't be nearer the real one than the gap without."], "caution": "Some of these results are doubtful; see the notes after them.", "structure": {"cell": {"a": 7.216, "b": 4.52, "c": 7.83, "beta": 90.01}, "sites": [["Ca", "1a", 0, 0, 0], ["Yb", "1f", 0, 0.5, 0.5], ["At", "2m", 0.2602, 0, 0.3346], ["At", "2n", 0.2607, 0.5, 0.8321]], "relaxed_in": "r²SCAN+rVV10", "before_relaxation": {"source": "a guess, made by putting other elements into another crystal's structure, with its cell estimated from like compounds, by learned potentials and a fit to DFT's volumes", "space_group": "P2/m", "cell": {"a": 7.542, "b": 4.461, "c": 7.78, "beta": 90.16}, "sites": [["Ca", "1a", 0, 0, 0], ["Yb", "1f", 0, 0.5, 0.5], ["At", "2m", 0.2402, 0, 0.3362], ["At", "2n", 0.2408, 0.5, 0.8331]]}}, "values": {"formation_energy_eV_per_atom": -1.526, "energy_above_hull_meV_per_atom": 0, "band_gap_eV": 0.82, "gap_is_direct": true, "least_direct_gap_eV": 0.82, "density_g_per_cm3": 6.85, "volume_Å3_per_atom": 42.56, "magnetic_order": "none", "formation_energy_with_spin_orbit_eV_per_atom": -1.358, "band_gap_with_spin_orbit_eV": 0.32, "least_direct_gap_with_spin_orbit_eV": 0.32, "dimensions_of_bonding": 2, "is_polar": false, "nearest_neighbours_Å": {"Yb–At": 3.21, "Ca–At": 3.22}, "neighbours": {"Ca": "6 At at 3.22 Å [CaAt₆ octahedron]", "Yb": "6 At at 3.21 Å [YbAt₆ octahedron]", "At1": "2 Yb at 3.21 Å and 1 Ca at 3.22 Å", "At2": "1 Yb at 3.21 Å and 2 Ca at 3.22 Å"}, "lowest_mixture_of_other_formulas": [{"formula": "CaAt2", "space_group": "P-3m1", "share_of_atoms": 0.5, "formation_energy_eV_per_atom": -1.583, "structure_is_by_analogy": true}, {"formula": "YbAt2", "space_group": "P-3m1", "share_of_atoms": 0.5, "formation_energy_eV_per_atom": -1.469, "structure_is_by_analogy": true}], "energy_above_that_mixture_meV_per_atom": 0}, "notes_on_the_results": {"notes": ["One compound that might be among its lowest competing phases, Yb₆At₁₃ (structure by analogy, space group P-1, with 38 atoms in its primitive cell), went uncalculated, so the energy above the hull may be too low.", "DFT reaches this structure both by itself and after a learned potential has taken the relaxation's first steps. No distortion of lower symmetry was looked for, except any that an order of spins or orbitals brings, so the crystal may be unstable against one.", "The strongest bonds, judged by their lengths, form layers, and the shortest contact between those is At–At at 4.32 Å.", "The formation energy is relative to fcc Ca, fcc Yb and solid At₂ (a calculated form, as the solid has never been made).", "The relaxed crystal is itself among the listed phases, one built by analogy with a form of SrCaI₄.", "No moments survive from a start with parallel spins.", "The band gap is direct, at Γ.", "At its size, the gap in r²SCAN+rVV10 is typically 20 to 40% too narrow, by our tests, and can be under half the real one."]}, "run_times": {"relaxation_and_ground_state": ["The learned potential PET-MAD, first guess at the structure, which DFT may not use (6 atoms): 8 s on 4 vCPUs (AMD EPYC).", "Our DFT code, r²SCAN+rVV10 single point, 5 runs (6 atoms): from 43 s (48 k-points) to 81 s (45 k-points, spin-polarised) on 4 vCPUs (Intel Xeon), summing to 4.9 min.", "Our DFT code, r²SCAN+rVV10 relaxation, 2 runs (6 atoms): 37 s (144 k-points, 2 steps) and 3.3 min (72 k-points, 29 steps) on 16 vCPUs (Intel Xeon).", "Our DFT code, r²SCAN+rVV10 relaxation, 2 runs (6 atoms): 2.2 min (45 k-points, 8 steps) and 3.8 min (48 k-points, 12 steps) on 4 vCPUs (Intel Xeon).", "Our DFT code, r²SCAN+rVV10 single point with band energies (6 atoms, 90 k-points, bands at 166 k-points): 31 s on 16 vCPUs (Intel Xeon).", "Our DFT code, r²SCAN+rVV10 single point with band energies (6 atoms, 90 k-points, bands at 16 k-points): 37 s on 4 vCPUs (Intel Xeon).", "Our DFT code, r²SCAN+rVV10+SOC single point with band energies, 2 runs (6 atoms, 48 k-points): 56 s (bands at 13 k-points) and 5.8 min (with a search for the band edges over many further k-points) on 16 vCPUs (Intel Xeon).", "Together these used 3.7 vCPU-hours."]}}